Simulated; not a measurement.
{"formula": "Ag3BiF7", "space_group": "Cm", "property": "lattice thermal conductivity", "of": {"temperature_K": 600}, "method": {"name": "the phonons' Boltzmann equation with three-phonon, four-phonon and isotope scattering but none by spins, and wave-like tunnelling between branches, on forces from r²SCAN", "program": "The DFT code, phono3py 4.13 and FourPhonon 1.3, with our own scripts for the force constants", "known_error": "In our tests near 300 K, some in PBEsol, crystals that were too anharmonic for this method or had imaginary modes came out at 0.3 to 4 times the measured value."}, "notes": ["The crystal is taken as perfectly ordered, and any mixing of its elements on one kind of site, as in a solid solution, would usually lower the conductivity, and greatly if their masses differ widely.", "The forces are those of the antiferromagnetic state that was calculated, at 0 K. Heat that the spins carry is left out, and so is their scattering of phonons. That scattering would lower the lattice's part, above all where the spins are disordered. In our test at 300 K, MnF₂, MnO and MnTe, and NiO and Fe₂O₃ with a U, came out at 0.7 to 1.4 times their measured conductivities, but Cr₂O₃ at 3.4 times.", "An element's sites are numbered in the order in which the structure lists them.", "Wavevectors q are in the reciprocal axes of the conventional cell.", "The vibrations are calculated without spin–orbit coupling, which can shift them with such heavy atoms.", "The remaining notes are on the crystal's structure and ground state.", "r²SCAN can choose the wrong magnetic order, or give one to a crystal that really has none."], "caution": "Some of these results are doubtful; see the notes after them.", "structure": {"cell": {"a": 7.962, "b": 7.844, "c": 6.838, "beta": 126.21}, "sites": [["Ag", "2a", 0, 0, 0], ["Ag", "4b", 0.0131, 0.2405, 0.5023], ["Bi", "2a", 0.5306, 0, 0.9719], ["F", "2a", 0.2182, 0, 0.8634], ["F", "2a", 0.5811, 0, 0.6328], ["F", "2a", 0.9181, 0, 0.2888], ["F", "4b", 0.0873, 0.2947, 0.2296], ["F", "4b", 0.4001, 0.2482, 0.7408]], "relaxed_in": "r²SCAN", "starting_structure": "a calculated one from the Alexandria database"}, "values": {"conductivity_W_per_m_K": null}, "ground_state": {"method": "r²SCAN", "program": "dft", "energy_above_hull_meV_per_atom": 39, "magnetic_order": "antiferromagnetic", "kind_of_order_is_decided_in_this_method": false}, "notes_on_the_results": {"notes": ["The conductivity isn't settled, since in displacements as large as thermal motion's at 600 K the cubic forces are 39.1% of the harmonic ones, and we trust force constants of the lattice at rest only up to 30%. The fitted force constants give no imaginary phonon.", "Its phonons' widths are on average 73.4% of their frequencies, counting none as over 100%, where we trust this perturbation theory only up to 8%. Without four-phonon scattering, whose calculated rates are unsure once they are so high, the mean width would be 46.8%. The solution itself came to 0.56 W/(m K), as a mean over directions. That and the figures below may be far off, and count as no values. In our tests, crystals that were too anharmonic mostly came out at 0.4 to 0.9 times their measured conductivities, but CuI at 4 times. The force constants were fitted to the forces in 70 randomly displaced supercells, without the long-range forces of Born charges, which couldn't be calculated.", "By direction, the solution came to 0.44 W/(m K) along a, 0.71 along b and 0.60 along c, and its principal values are 0.38, 0.60 and 0.71. The lowest lies 4° from the normal to b and c.", "The heat capacity is 2.59 MJ/(m³ K). In displacements as large as classical thermal motion's, the cubic forces are 39% of the harmonic ones. The strongest bonds set that figure, which says little of a loosely held atom. Over all the modes, most of which carry little heat, the phonons' widths are on average 73.4% of their frequencies, and would be 46.8% without four-phonon scattering. Four-phonon collisions make 45% of the scattering of those that carry the heat.", "Half of the heat is carried by phonons below 69 cm⁻¹, and nine tenths below 302, in a spectrum that reaches 440 and whose widest gap runs from 398 to 435. Half is carried by free paths of over 0.14 nm, in modes that hold 2.8% of the heat capacity. Half is carried by phonons that are faster than 1.3 km/s, and half by those that live longer than 0.06 ps. These medians follow whichever modes still carry the heat, so more scattering can raise them.", "By frequency, in steps of 50 cm⁻¹ from zero, the shares of the heat are 45, 10, 7, 6, 7, 11 and 11%, with 2% above 350. By branch, counted from the lowest at each wavevector, the first 6 carry 12, 19, 13, 2, 2 and 1%, and the other 27 together 51%.", "These are the 8 modes with the largest shares of the heat on this mesh of 882 wavevectors, each with its number of equivalent wavevectors, its frequency, speed and lifetime, and their joint share: branch 3 at q = (0, 0, 1/9), ×2, 23 cm⁻¹, 3.6 km/s, 1.2 ps, 3.4%; branch 2 at q = (1/7, 1/7, −2/63), ×4, 14 cm⁻¹, 1.7 km/s, 1.5 ps, 1.6%; branch 2 at q = (0, 1/7, 0), ×2, 11 cm⁻¹, 1.9 km/s, 2.0 ps, 1.5%; branch 3 at q = (0, 1/7, 0), ×2, 23 cm⁻¹, 3.5 km/s, 0.51 ps, 1.4%; branch 3 at q = (1/7, 0, −2/63), ×2, 17 cm⁻¹, 2.7 km/s, 0.82 ps, 1.3%; branch 1 at q = (0, 1/7, 0), ×2, 7 cm⁻¹, 1.3 km/s, 3.8 ps, 1.3%; branch 3 at q = (1/7, 1/7, −2/63), ×4, 28 cm⁻¹, 3.0 km/s, 0.35 ps, 1.2%; branch 1 at q = (1/7, 0, −1/7), ×2, 9 cm⁻¹, 1.4 km/s, 2.5 ps, 1.1%. The modes nearest Γ also stand for the longer waves that the mesh misses, so their shares, and those of the lowest frequencies, depend on the mesh. The four-phonon rates are sampled at random, so the lifetime and share of a mode that is scattered mostly that way can be far off.", "It would be 8% higher without four-phonon scattering, the same with one isotope of each element, and the same by relaxation times, which treat every collision as resisting the flow. Tunnelling between modes gives 92% of it, or 0.52 W/(m K), which is left out of the shares of the heat above. In grains of 100 nm, whose walls scatter every phonon, it is 0.56 W/(m K), or 100% as much. That includes 0.52 W/(m K) of tunnelling, which was calculated again with the walls' scattering added to the modes' widths. Of the heat in those grains, tunnelling aside, half is carried below 71 cm⁻¹ and nine tenths below 302, and the lowest three branches carry 43%. With tunnelling, the conductivity within such a grain is 0.44 W/(m K) along a, 0.71 along b and 0.60 along c. Tunnelling isn't calculated again for the mean values without four-phonon scattering and with one isotope of each element, but is held at 0.52 W/(m K).", "By the fitted force constants, the lowest optical mode at Γ is 40 cm⁻¹, with 70% of its kinetic energy on Ag (65% on Ag2) and 29% on F (13% on F5 and 13% on F1); and the lowest mode of the waves that double the cell, at q = (0, 0, 1/2), is 12 cm⁻¹, with 60% of its kinetic energy on Ag (54% on Ag2) and 40% on F (20% on F4 and 12% on F5). Under 40 cm⁻¹ the fit can be off by tens of cm⁻¹, and can hide a weak instability. A mode can be low because its atoms are heavy, so these shares needn't show which atom is held most loosely.", "At 600 K its phonons are strongly damped. Heat then also shifts their frequencies, which is left out, and can change the value by a third or more.", "Its harmonic spectrum, by frozen waves, leaves it unsettled whether any mode is imaginary. The lowest came out at 5i cm⁻¹ at q = (0, 0, 1/2).", "The remaining notes are on the crystal's structure and ground state.", "The magnetic order is undecided, since the lowest states are too close to rank with confidence.", "The gap depends on the order: in r²SCAN and on the same k-points, another state, with a net moment of 1.0 μB per formula unit, has a gap that is 0.18 eV narrower.", "Without a U, the gap in r²SCAN of a compound with moments on an open d shell can be several times too narrow."]}, "run_times": {"this_property": ["Drawing of randomly displaced supercells: 3 s on 4 vCPUs (AMD EPYC).", "r²SCAN single point, 74 runs (spin-polarised): from 43 s (66 atoms, 12 k-points) to 5.7 min (110 atoms, 24 k-points) on 16 vCPUs (AMD EPYC), summing to 2.8 h.", "PBEsol+U single point, 4 runs (22 atoms, spin-polarised): from 11 s (16 k-points, light settings) to 24 s (30 k-points) on 4 vCPUs (AMD EPYC), summing to 75 s.", "PBEsol+U single point (22 atoms, 128 k-points, spin-polarised): 29 s on 16 vCPUs (AMD EPYC).", "PBEsol+U search for the lowest filling of the orbitals, 2 runs (22 atoms, 8 k-points, spin-polarised, light settings): 16 to 28 s each on 4 vCPUs (AMD EPYC).", "PBEsol+U relaxation, 3 runs (22 atoms, spin-polarised): from 32 s (75 k-points, 5 steps) to 37 s (64 k-points, 9 steps) on 16 vCPUs (AMD EPYC), summing to 1.7 min.", "PBEsol+U single point with band energies, 2 runs (22 atoms, 120 k-points, spin-polarised): 39 s (bands at 30 k-points) and 78 s (bands at 134 k-points) on 16 vCPUs (AMD EPYC).", "phono3py and FourPhonon, phonon Boltzmann transport with three-phonon scattering and randomly sampled four-phonon processes, after a fit of force constants to given forces (11 atoms, 882 three-phonon q-points): 9.1 min on 16 vCPUs (Intel Xeon).", "Together these used 49 vCPU-hours."]}}